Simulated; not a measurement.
{"formula": "RbCuHg2I6", "space_group": "P1", "property": "electric field gradients and quadrupole couplings", "method": {"name": "r²SCAN+rVV10", "program": "dft", "known_error": "These runs use's own PAW data, which differ from the ground state's."}, "notes": ["The gradients are for atoms at rest. Vzz is the tensor's principal value of largest size. A coupling is the size of eQVzz/h, for the isotope's tabulated quadrupole moment Q (Stone, IAEA, INDC(NDS)-0833, 2021). A site's number counts its element's sites in the structure's order.", "Spin–orbit coupling is left out, which can move the gradients at and beside Hg and I. In our tests it moved some heavy elements' by next to nothing, and Bi's in Bi₂Se₃ by over half.", "The remaining notes are on the crystal's structure and ground state.", "r²SCAN binds monovalent Cu in halides too weakly against divalent Cu and the metal, by 0.3 to 0.5 eV for each Cu atom in our tests against measurement. So it makes the real CuCl, CuBr and CuI unstable, and halides with less Cu too stable.", "r²SCAN+rVV10 puts Cu's and Ag's filled d levels too high, so such a compound's gap is typically 1 to 2 eV too narrow, and can close."], "caution": "Some of these results are doubtful; see the notes after them.", "structure": {"cell": {"a": 8.169, "b": 8.135, "c": 7.574, "alpha": 80.35, "beta": 70.88, "gamma": 59.63}, "sites": [["Rb", "1a", 0, 0, 0], ["Cu", "1a", 0.4423, 0.3259, 0.7268], ["Hg", "1a", 0.2328, 0.2474, 0.4082], ["Hg", "1a", 0.7289, 0.7062, 0.6832], ["I", "1a", 0.0644, 0.4083, 0.8245], ["I", "1a", 0.1308, 0.974, 0.45], ["I", "1a", 0.459, 0.569, 0.8793], ["I", "1a", 0.5428, 0.3069, 0.3687], ["I", "1a", 0.5811, 0.0124, 0.9123], ["I", "1a", 0.899, 0.6186, 0.3097]], "relaxed_in": "r²SCAN+rVV10", "starting_structure": "a calculated one from the Alexandria database"}, "values": {"sites": {"Rb": {"Vzz_1e21_V_per_m2": -0.66, "asymmetry": 0.93, "isotope": "87Rb", "quadrupole_coupling_size_MHz": 2.13, "highest_NQR_line_MHz": 1.21}, "Cu": {"Vzz_1e21_V_per_m2": 1.8, "asymmetry": 0.67, "isotope": "63Cu", "quadrupole_coupling_size_MHz": 9.58, "highest_NQR_line_MHz": 5.14}, "Hg1": {"Vzz_1e21_V_per_m2": -35.9, "asymmetry": 0.6, "Vzz_axis": "at 17° to its shortest bond (to I)", "isotope": "201Hg", "quadrupole_coupling_size_MHz": 336, "highest_NQR_line_MHz": 178}, "Hg2": {"Vzz_1e21_V_per_m2": -19.3, "asymmetry": 0.95, "Vzz_axis": "at 13° to its shortest bond (to I)", "isotope": "201Hg", "quadrupole_coupling_size_MHz": 181, "highest_NQR_line_MHz": 103}, "I1": {"Vzz_1e21_V_per_m2": 20.7, "asymmetry": 0.53, "isotope": "127I", "quadrupole_coupling_size_MHz": 344, "highest_NQR_line_MHz": 98.4}, "I2": {"Vzz_1e21_V_per_m2": 70.2, "asymmetry": 0.16, "isotope": "127I", "quadrupole_coupling_size_MHz": 1168, "highest_NQR_line_MHz": 349}, "I3": {"Vzz_1e21_V_per_m2": 38.0, "asymmetry": 0.7, "isotope": "127I", "quadrupole_coupling_size_MHz": 631, "highest_NQR_line_MHz": 176}, "I4": {"Vzz_1e21_V_per_m2": 55.6, "asymmetry": 0.65, "isotope": "127I", "quadrupole_coupling_size_MHz": 925, "highest_NQR_line_MHz": 259}, "I5": {"Vzz_1e21_V_per_m2": 44.6, "asymmetry": 0.58, "isotope": "127I", "quadrupole_coupling_size_MHz": 742, "highest_NQR_line_MHz": 210}, "I6": {"Vzz_1e21_V_per_m2": 44.8, "asymmetry": 0.95, "isotope": "127I", "quadrupole_coupling_size_MHz": 746, "highest_NQR_line_MHz": 199}}}, "ground_state": {"method": "r²SCAN+rVV10", "program": "dft", "energy_above_hull_meV_per_atom": 43, "magnetic_order": "none"}, "notes_on_the_results": {"notes": ["We haven't compared a gradient at Hg1 and Hg2 with measurement, so the known error doesn't cover it.", "Where the asymmetry is near 1, Vzz's sign and axis say little.", "The remaining notes are on the crystal's structure and ground state.", "The crystal's relaxation moved far from the starting structure."]}, "run_times": {"this_property": ["r²SCAN+rVV10 single point with electric field gradients (10 atoms, 120 k-points): 3.5 min on 4 vCPUs (Intel Xeon)."]}}